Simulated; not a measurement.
{"material": "monolayer WSe₂ on Ti(11-20)", "family": "contacts to monolayer semiconductors", "design": {"channel": "WSe2", "contact": "Ti", "face": "(11-20)"}, "system": "monolayer WSe₂ on Ti(11-20)", "channel": "WSe₂", "contact": "Ti", "contact_structure": "hcp", "contact_face": "(11-20)", "method": "One unstrained sheet on a slab of the contact, relaxed in r²SCAN+rVV10 by our DFT code, with 0.1 eV of Gaussian smearing, from a structure that the learned potential PET-MAD had chosen and relaxed. The free sheet's HSE06 band edges, with spin–orbit shifts from r²SCAN in VASP, are placed by the electrostatic potential at the sheet's innermost atoms. The values are the cells' weighted mean.", "check_against_measurements": {"summary": "Against published spectra of 18 monolayers on clean conductors (such as those of Bruix et al.), hole barriers were 0.20 eV off (root mean square, and 0.64 at worst), and the change from one channel to another 0.13 eV off, while three monolayer transistors' electron barriers (Xing et al. and Liu et al.) were 0.16 to 0.63 eV under the calculated ones. The change from one contact to another is much less sure: in those spectra it was 0.23 eV off, no better than predicting no change (0.20), and in devices, mostly of thicker flakes that were calculated as one sheet, it was 0.34 eV off against 0.42, a gain that rests on one laboratory's series, with only 5 of 14 large calculated changes measured at half their size or more. One more measured contact gave no result, as its relaxation didn't settle. A later comparison, with one spectrum each of MoSSe, WSSe, PtTe₂, phosphorene, arsenene and PbI₂ (such as that of Sakano et al.), was worse: their hole barriers were 0.38 eV off (0.73 for phosphorene), and a change of channel 0.41 eV, against 0.73 for predicting none. Beyond those, only the dichalcogenides of Mo and W, PtSe₂, InSe and GaSe were compared. The other properties, the metallic compounds and most of the other contacts weren't.", "properties": {"electron barrier": {"bar": "missed, with an error of 0.23 eV in a change of contact in spectra, against 0.20 for predicting no change, though it met the bar in devices and, over all the spectra, for a change of channel", "least_change_taken_as_resolved": "0.45 eV"}, "hole barrier": {"bar": "missed, with an error of 0.23 eV in a change of contact in spectra, against 0.20 for predicting no change, though it met the bar in devices and, over all the spectra, for a change of channel", "least_change_taken_as_resolved": "0.45 eV"}}, "failed": {"a barrier's change between two contacts, against spectra": "an error in a change of 0.23 eV, against a bar of 0.40 and 0.20 for predicting no change, though it beat that against devices"}}, "limits": "This is an ideal, clean and static contact to an undoped sheet, unlike a metal that is evaporated straight onto one. The free sheet's edges are moved rigidly, which leaves out the contact's screening of the gap and the mixing of their states. Barriers read from transistors can be far lower. Only pure Fe, Co and Ni have spin, and no charge density wave is looked for, though a contact's free top layer can relax into one. The sheet can shift one thin slab's work function by up to about 0.3 eV.", "caution": "Some of these results are doubtful; see the notes after them.", "definitions": "The electron barrier is the sheet's conduction edge less the Fermi level, and the hole barrier the Fermi level less its valence edge. The spacing is between the two facing planes of atoms. The work of separation parts the two without letting either relax.", "free_sheet": {"structure": "2H", "lattice_A": [3.299, 3.299], "ionisation_energy_eV": 5.229, "electron_affinity_eV": 3.48}, "values": {"electron_barrier_eV": 0.669, "hole_barrier_eV": 1.08, "work_function_of_slab_underside_eV": 3.281, "vacuum_level_change_on_adding_sheet_eV": 0.852, "rigid_work_of_separation_J_per_m2": 1.847, "spacing_between_outer_planes_A": 2.309}, "cells": [{"contact_thickness": "6 planes", "contact_strains": [0.0294, -0.0243], "area_A2": 141.36, "weight": 0.5, "values": {"electron_barrier_eV": 0.67, "hole_barrier_eV": 1.079, "work_function_of_slab_underside_eV": 3.28, "vacuum_level_change_on_adding_sheet_eV": 0.854, "rigid_work_of_separation_J_per_m2": 1.85, "spacing_between_outer_planes_A": 2.306}, "largest_force_eV_per_A": 0.024, "structure_from_learned_potential": {"cell_A": [[-9.896, 0.0, 0.0], [4.948, -14.284, 0.0], [0.0, 0.0, 27.026]], "symbols": ["W", "Se", "Se", "W", "Se", "Se", "W", "Se", "Se", "W", "Se", "Se", "W", "Se", "Se", "W", "Se", "Se", "W", "Se", "Se", "W", "Se", "Se", "W", "Se", "Se", "W", "Se", "Se", "W", "Se", "Se", "W", "Se", "Se", "W", "Se", "Se", "W", "Se", "Se", "W", "Se", "Se", "Ti", "Ti", "Ti", "Ti", "Ti", "Ti", "Ti", "Ti", "Ti", "Ti", "Ti", "Ti", "Ti", "Ti", "Ti", "Ti", "Ti", "Ti", "Ti", "Ti", "Ti", "Ti", "Ti", "Ti", "Ti", "Ti", "Ti", "Ti", "Ti", "Ti", "Ti", "Ti", "Ti", "Ti", "Ti", "Ti", "Ti", "Ti", "Ti", "Ti", "Ti", "Ti", "Ti", "Ti", "Ti", "Ti", "Ti", "Ti", "Ti", "Ti", "Ti", "Ti", "Ti", "Ti", "Ti", "Ti", "Ti", "Ti", "Ti", "Ti", "Ti", "Ti", "Ti", "Ti", "Ti", "Ti", "Ti", "Ti", "Ti", "Ti", "Ti", "Ti"], "positions_A": [[-2.634, -12.91, 18.348], [-2.622, -10.993, 20.0], [-2.645, -11.026, 16.666], [-4.272, -10.033, 18.333], [-4.268, -8.124, 19.981], [-4.349, -8.159, 16.584], [-5.922, -7.158, 18.327], [-5.923, -5.267, 20.005], [-5.934, -5.257, 16.677], [-7.588, -4.32, 18.339], [-7.585, -2.422, 20.015], [-7.586, -2.406, 16.706], [0.681, -12.888, 18.355], [0.665, -10.967, 20.0], [0.724, -10.993, 16.64], [-0.987, -10.062, 18.307], [-1.011, -8.148, 19.958], [-0.961, -8.168, 16.586], [-2.649, -7.21, 18.273], [-2.631, -5.323, 19.969], [-2.643, -5.279, 16.584], [-4.266, -4.34, 18.328], [-4.263, -2.435, 20.008], [-4.256, -2.41, 16.684], [-5.919, -1.469, 18.354], [-5.923, 0.435, 20.023], [-5.911, 0.432, 16.702], [3.954, -12.87, 18.349], [3.969, -10.958, 20.009], [3.953, -10.96, 16.666], [2.319, -10.002, 18.338], [2.305, -8.097, 19.999], [2.313, -8.098, 16.679], [0.638, -7.168, 18.322], [0.641, -5.275, 19.996], [0.662, -5.266, 16.659], [-1.003, -4.329, 18.316], [-0.995, -2.442, 20.016], [-0.992, -2.41, 16.65], [-2.614, -1.454, 18.35], [-2.626, 0.449, 20.026], [-2.624, 0.461, 16.672], [0.64, -1.473, 18.355], [0.656, 0.44, 20.018], [0.634, 0.435, 16.689], [-5.294, 0.068, 14.144], [0.039, 0.045, 14.107], [-5.194, -4.747, 14.17], [0.006, -4.891, 14.129], [-5.087, -9.651, 14.296], [-0.327, -9.443, 14.302], [-3.382, -2.378, 14.134], [-7.979, -2.399, 14.105], [-2.767, -7.243, 14.627], [1.85, -7.28, 14.188], [-3.027, -11.804, 14.175], [1.629, -11.824, 14.156], [-7.445, 0.026, 12.66], [-2.517, 0.001, 12.762], [-7.409, -4.844, 12.686], [-2.541, -4.8, 12.819], [2.454, -9.531, 12.727], [-2.559, -9.424, 12.774], [-5.77, -2.384, 12.662], [-0.804, -2.402, 12.77], [-5.605, -7.207, 12.812], [-0.774, -7.138, 12.722], [4.143, -11.921, 12.733], [-0.815, -11.835, 12.682], [0.0, 0.0, 11.307], [-4.948, 0.0, 11.307], [0.0, -4.761, 11.307], [-4.948, -4.761, 11.307], [0.0, -9.523, 11.307], [-4.948, -9.523, 11.307], [-8.247, -2.381, 11.307], [-3.299, -2.381, 11.307], [1.649, -7.142, 11.307], [-3.299, -7.142, 11.307], [1.649, -11.903, 11.307], [-3.299, -11.903, 11.307], [-2.474, 0.0, 9.785], [-7.422, 0.0, 9.785], [-2.474, -4.761, 9.785], [-7.422, -4.761, 9.785], [-2.474, -9.523, 9.785], [2.474, -9.523, 9.785], [-0.825, -2.381, 9.785], [-5.773, -2.381, 9.785], [-0.825, -7.142, 9.785], [-5.773, -7.142, 9.785], [-0.825, -11.903, 9.785], [4.124, -11.903, 9.785], [-4.948, 0.0, 8.337], [0.0, 0.0, 8.337], [-4.948, -4.761, 8.337], [0.0, -4.761, 8.337], [-4.948, -9.523, 8.337], [0.0, -9.523, 8.337], [-3.299, -2.381, 8.337], [-8.247, -2.381, 8.337], [-3.299, -7.142, 8.337], [1.649, -7.142, 8.337], [-3.299, -11.903, 8.337], [1.649, -11.903, 8.337], [-7.422, 0.0, 7.0], [-2.474, 0.0, 7.0], [-7.422, -4.761, 7.0], [-2.474, -4.761, 7.0], [2.474, -9.523, 7.0], [-2.474, -9.523, 7.0], [-5.773, -2.381, 7.0], [-0.825, -2.381, 7.0], [-5.773, -7.142, 7.0], [-0.825, -7.142, 7.0], [4.124, -11.903, 7.0], [-0.825, -11.903, 7.0]]}, "structure_after_dft": {"cell_A": [[-9.896, 0.0, 0.0], [4.948, -14.284, 0.0], [0.0, 0.0, 27.026]], "symbols": ["W", "Se", "Se", "W", "Se", "Se", "W", "Se", "Se", "W", "Se", "Se", "W", "Se", "Se", "W", "Se", "Se", "W", "Se", "Se", "W", "Se", "Se", "W", "Se", "Se", "W", "Se", "Se", "W", "Se", "Se", "W", "Se", "Se", "W", "Se", "Se", "W", "Se", "Se", "W", "Se", "Se", "Ti", "Ti", "Ti", "Ti", "Ti", "Ti", "Ti", "Ti", "Ti", "Ti", "Ti", "Ti", "Ti", "Ti", "Ti", "Ti", "Ti", "Ti", "Ti", "Ti", "Ti", "Ti", "Ti", "Ti", "Ti", "Ti", "Ti", "Ti", "Ti", "Ti", "Ti", "Ti", "Ti", "Ti", "Ti", "Ti", "Ti", "Ti", "Ti", "Ti", "Ti", "Ti", "Ti", "Ti", "Ti", "Ti", "Ti", "Ti", "Ti", "Ti", "Ti", "Ti", "Ti", "Ti", "Ti", "Ti", "Ti", "Ti", "Ti", "Ti", "Ti", "Ti", "Ti", "Ti", "Ti", "Ti", "Ti", "Ti", "Ti", "Ti", "Ti", "Ti"], "positions_A": [[-2.711, -12.44, 18.272], [-2.701, -10.54, 19.943], [-2.73, -10.52, 16.602], [-4.349, -9.558, 18.32], [-4.322, -7.669, 20.012], [-4.292, -7.585, 16.678], [-5.945, -6.677, 18.358], [-5.987, -4.757, 19.992], [-5.889, -4.747, 16.731], [-7.677, -3.853, 18.331], [-7.69, -1.932, 19.945], [-7.675, -1.966, 16.667], [0.586, -12.39, 18.315], [0.587, -10.486, 19.965], [0.656, -10.488, 16.592], [-1.066, -9.565, 18.29], [-1.069, -7.717, 20.025], [-1.084, -7.64, 16.581], [-2.643, -6.66, 18.421], [-2.73, -4.847, 20.161], [-2.778, -4.725, 15.177], [-4.18, -3.798, 18.418], [-4.382, -1.91, 20.033], [-4.296, -1.96, 16.652], [-5.997, -0.986, 18.309], [-6.021, 0.925, 19.961], [-5.97, 0.9, 16.606], [3.886, -12.36, 18.316], [3.893, -10.476, 19.992], [3.873, -10.458, 16.612], [2.251, -9.512, 18.326], [2.235, -7.604, 19.987], [2.255, -7.582, 16.688], [0.503, -6.727, 18.343], [0.501, -4.77, 19.947], [0.44, -4.764, 16.704], [-1.327, -3.835, 18.362], [-1.074, -1.945, 19.997], [-1.183, -1.959, 16.613], [-2.727, -0.95, 18.366], [-2.709, 0.975, 19.998], [-2.705, 0.954, 16.641], [0.533, -0.983, 18.293], [0.585, 0.922, 19.95], [0.533, 0.932, 16.59], [-5.172, 0.029, 14.215], [-0.236, -0.174, 14.242], [-5.202, -4.742, 14.184], [-0.215, -4.768, 14.159], [-5.106, -9.528, 14.262], [-0.36, -9.332, 14.353], [-2.977, -2.29, 14.258], [-8.076, -2.408, 14.131], [-2.945, -7.175, 14.323], [1.79, -7.1, 14.15], [-3.08, -11.835, 14.301], [1.781, -12.098, 14.259], [-7.464, -0.008, 12.753], [-2.474, -0.008, 12.7], [-7.437, -4.767, 12.698], [-2.51, -4.753, 12.644], [2.423, -9.52, 12.792], [-2.517, -9.504, 12.743], [-5.758, -2.384, 12.733], [-0.794, -2.397, 12.656], [-5.751, -7.148, 12.756], [-0.799, -7.14, 12.658], [4.171, -11.899, 12.811], [-0.795, -11.891, 12.791], [0.0, 0.0, 11.309], [-4.948, 0.0, 11.309], [0.0, -4.761, 11.309], [-4.948, -4.761, 11.309], [0.0, -9.523, 11.309], [-4.948, -9.523, 11.309], [-8.247, -2.381, 11.309], [-3.299, -2.381, 11.309], [1.649, -7.142, 11.309], [-3.299, -7.142, 11.309], [1.649, -11.903, 11.309], [-3.299, -11.903, 11.309], [-2.474, 0.0, 9.859], [-7.422, 0.0, 9.859], [-2.474, -4.761, 9.859], [-7.422, -4.761, 9.859], [-2.474, -9.523, 9.859], [2.474, -9.523, 9.859], [-0.825, -2.381, 9.859], [-5.773, -2.381, 9.859], [-0.825, -7.142, 9.859], [-5.773, -7.142, 9.859], [-0.825, -11.903, 9.859], [4.124, -11.903, 9.859], [-4.948, 0.0, 8.428], [0.0, 0.0, 8.428], [-4.948, -4.761, 8.428], [0.0, -4.761, 8.428], [-4.948, -9.523, 8.428], [0.0, -9.523, 8.428], [-3.299, -2.381, 8.428], [-8.247, -2.381, 8.428], [-3.299, -7.142, 8.428], [1.649, -7.142, 8.428], [-3.299, -11.903, 8.428], [1.649, -11.903, 8.428], [-7.422, 0.0, 7.074], [-2.474, 0.0, 7.074], [-7.422, -4.761, 7.074], [-2.474, -4.761, 7.074], [2.474, -9.523, 7.074], [-2.474, -9.523, 7.074], [-5.773, -2.381, 7.074], [-0.825, -2.381, 7.074], [-5.773, -7.142, 7.074], [-0.825, -7.142, 7.074], [4.124, -11.903, 7.074], [-0.825, -11.903, 7.074]]}}, {"contact_thickness": "7 planes", "contact_strains": [0.0294, -0.0243], "area_A2": 141.36, "weight": 0.5, "values": {"electron_barrier_eV": 0.669, "hole_barrier_eV": 1.081, "work_function_of_slab_underside_eV": 3.283, "vacuum_level_change_on_adding_sheet_eV": 0.849, "rigid_work_of_separation_J_per_m2": 1.843, "spacing_between_outer_planes_A": 2.313}, "largest_force_eV_per_A": 0.039, "structure_from_learned_potential": {"cell_A": [[-9.896, 0.0, 0.0], [4.948, -14.284, 0.0], [0.0, 0.0, 28.493]], "symbols": ["W", "Se", "Se", "W", "Se", "Se", "W", "Se", "Se", "W", "Se", "Se", "W", "Se", "Se", "W", "Se", "Se", "W", "Se", "Se", "W", "Se", "Se", "W", "Se", "Se", "W", "Se", "Se", "W", "Se", "Se", "W", "Se", "Se", "W", "Se", "Se", "W", "Se", "Se", "W", "Se", "Se", "Ti", "Ti", "Ti", "Ti", "Ti", "Ti", "Ti", "Ti", "Ti", "Ti", "Ti", "Ti", "Ti", "Ti", "Ti", "Ti", "Ti", "Ti", "Ti", "Ti", "Ti", "Ti", "Ti", "Ti", "Ti", "Ti", "Ti", "Ti", "Ti", "Ti", "Ti", "Ti", "Ti", "Ti", "Ti", "Ti", "Ti", "Ti", "Ti", "Ti", "Ti", "Ti", "Ti", "Ti", "Ti", "Ti", "Ti", "Ti", "Ti", "Ti", "Ti", "Ti", "Ti", "Ti", "Ti", "Ti", "Ti", "Ti", "Ti", "Ti", "Ti", "Ti", "Ti", "Ti", "Ti", "Ti", "Ti", "Ti", "Ti", "Ti", "Ti", "Ti", "Ti", "Ti", "Ti", "Ti", "Ti", "Ti", "Ti", "Ti", "Ti", "Ti", "Ti", "Ti"], "positions_A": [[-7.601, -16.729, 19.742], [-7.582, -14.843, 21.437], [-7.595, -14.8, 18.052], [-9.218, -13.86, 19.796], [-9.215, -11.955, 21.475], [-9.207, -11.93, 18.151], [-10.871, -10.988, 19.82], [-10.875, -9.084, 21.489], [-10.863, -9.088, 18.169], [-12.533, -8.146, 19.814], [-12.522, -6.228, 21.466], [-12.545, -6.26, 18.133], [-4.315, -16.688, 19.789], [-4.31, -14.795, 21.463], [-4.29, -14.786, 18.127], [-5.955, -13.849, 19.784], [-5.946, -11.962, 21.482], [-5.944, -11.93, 18.117], [-7.566, -10.974, 19.818], [-7.578, -9.07, 21.493], [-7.575, -9.059, 18.14], [-9.22, -8.123, 19.822], [-9.236, -6.203, 21.467], [-9.175, -6.229, 18.107], [-10.887, -5.296, 19.774], [-10.911, -3.383, 21.426], [-10.862, -3.401, 18.052], [-0.978, -16.678, 19.795], [-0.979, -14.787, 21.473], [-0.989, -14.777, 18.144], [-2.643, -13.839, 19.806], [-2.64, -11.941, 21.482], [-2.641, -11.926, 18.173], [-4.311, -10.993, 19.822], [-4.295, -9.079, 21.485], [-4.317, -9.084, 18.156], [-5.946, -8.105, 19.816], [-5.93, -6.193, 21.476], [-5.947, -6.196, 18.133], [-7.581, -5.238, 19.807], [-7.596, -3.332, 21.466], [-7.586, -3.334, 18.147], [-4.276, -5.269, 19.8], [-4.273, -3.36, 21.449], [-4.353, -3.393, 18.052], [-5.193, 0.012, 15.639], [0.003, -0.128, 15.596], [-5.096, -4.891, 15.767], [-0.338, -4.696, 15.781], [-4.914, -9.476, 15.574], [-0.343, -9.451, 15.613], [-2.776, -2.479, 16.091], [-8.047, -2.526, 15.655], [-3.031, -7.036, 15.642], [1.633, -7.059, 15.624], [-3.038, -11.922, 15.572], [1.566, -11.901, 15.598], [-7.411, -0.085, 14.157], [-2.542, -0.038, 14.277], [-7.448, -4.77, 14.19], [-2.564, -4.661, 14.237], [2.43, -9.519, 14.226], [-2.5, -9.495, 14.135], [-5.602, -2.446, 14.275], [-0.767, -2.38, 14.196], [-5.752, -7.159, 14.198], [-0.814, -7.072, 14.153], [4.143, -11.924, 14.234], [-0.823, -11.905, 14.136], [0.0, 0.0, 12.77], [-4.948, 0.0, 12.77], [0.0, -4.761, 12.77], [-4.948, -4.761, 12.77], [0.0, -9.523, 12.77], [-4.948, -9.523, 12.77], [-8.247, -2.381, 12.77], [-3.299, -2.381, 12.77], [1.649, -7.142, 12.77], [-3.299, -7.142, 12.77], [1.649, -11.903, 12.77], [-3.299, -11.903, 12.77], [-2.474, 0.0, 11.286], [-7.422, 0.0, 11.286], [-2.474, -4.761, 11.286], [-7.422, -4.761, 11.286], [-2.474, -9.523, 11.286], [2.474, -9.523, 11.286], [-0.825, -2.381, 11.286], [-5.773, -2.381, 11.286], [-0.825, -7.142, 11.286], [-5.773, -7.142, 11.286], [-0.825, -11.903, 11.286], [4.124, -11.903, 11.286], [-4.948, 0.0, 9.78], [0.0, 0.0, 9.78], [-4.948, -4.761, 9.78], [0.0, -4.761, 9.78], [-4.948, -9.523, 9.78], [0.0, -9.523, 9.78], [-3.299, -2.381, 9.78], [-8.247, -2.381, 9.78], [-3.299, -7.142, 9.78], [1.649, -7.142, 9.78], [-3.299, -11.903, 9.78], [1.649, -11.903, 9.78], [-7.422, 0.0, 8.335], [-2.474, 0.0, 8.335], [-7.422, -4.761, 8.335], [-2.474, -4.761, 8.335], [2.474, -9.523, 8.335], [-2.474, -9.523, 8.335], [-5.773, -2.381, 8.335], [-0.825, -2.381, 8.335], [-5.773, -7.142, 8.335], [-0.825, -7.142, 8.335], [4.124, -11.903, 8.335], [-0.825, -11.903, 8.335], [0.0, 0.0, 7.0], [-4.948, 0.0, 7.0], [0.0, -4.761, 7.0], [-4.948, -4.761, 7.0], [0.0, -9.523, 7.0], [-4.948, -9.523, 7.0], [-8.247, -2.381, 7.0], [-3.299, -2.381, 7.0], [1.649, -7.142, 7.0], [-3.299, -7.142, 7.0], [1.649, -11.903, 7.0], [-3.299, -11.903, 7.0]]}, "structure_after_dft": {"cell_A": [[-9.896, 0.0, 0.0], [4.948, -14.284, 0.0], [0.0, 0.0, 28.493]], "symbols": ["W", "Se", "Se", "W", "Se", "Se", "W", "Se", "Se", "W", "Se", "Se", "W", "Se", "Se", "W", "Se", "Se", "W", "Se", "Se", "W", "Se", "Se", "W", "Se", "Se", "W", "Se", "Se", "W", "Se", "Se", "W", "Se", "Se", "W", "Se", "Se", "W", "Se", "Se", "W", "Se", "Se", "Ti", "Ti", "Ti", "Ti", "Ti", "Ti", "Ti", "Ti", "Ti", "Ti", "Ti", "Ti", "Ti", "Ti", "Ti", "Ti", "Ti", "Ti", "Ti", "Ti", "Ti", "Ti", "Ti", "Ti", "Ti", "Ti", "Ti", "Ti", "Ti", "Ti", "Ti", "Ti", "Ti", "Ti", "Ti", "Ti", "Ti", "Ti", "Ti", "Ti", "Ti", "Ti", "Ti", "Ti", "Ti", "Ti", "Ti", "Ti", "Ti", "Ti", "Ti", "Ti", "Ti", "Ti", "Ti", "Ti", "Ti", "Ti", "Ti", "Ti", "Ti", "Ti", "Ti", "Ti", "Ti", "Ti", "Ti", "Ti", "Ti", "Ti", "Ti", "Ti", "Ti", "Ti", "Ti", "Ti", "Ti", "Ti", "Ti", "Ti", "Ti", "Ti", "Ti", "Ti"], "positions_A": [[-7.618, -16.244, 19.855], [-7.697, -14.437, 21.601], [-7.735, -14.267, 16.619], [-9.147, -13.381, 19.863], [-9.348, -11.495, 21.483], [-9.263, -11.542, 18.102], [-10.961, -10.569, 19.758], [-10.986, -8.654, 21.405], [-10.936, -8.686, 18.054], [-12.625, -7.737, 19.716], [-12.615, -5.836, 21.384], [-12.643, -5.821, 18.044], [-4.461, -16.306, 19.781], [-4.462, -14.356, 21.395], [-4.522, -14.345, 18.151], [-6.288, -13.419, 19.813], [-6.042, -11.531, 21.452], [-6.151, -11.55, 18.071], [-7.694, -10.537, 19.816], [-7.675, -8.606, 21.441], [-7.67, -8.629, 18.082], [-9.326, -7.688, 19.757], [-9.327, -5.782, 21.404], [-9.256, -5.787, 18.027], [-10.98, -4.866, 19.727], [-10.987, -3.014, 21.456], [-10.998, -2.936, 18.022], [-1.015, -16.259, 19.796], [-1.054, -14.343, 21.437], [-0.957, -14.327, 18.173], [-2.744, -13.436, 19.777], [-2.759, -11.517, 21.394], [-2.745, -11.549, 18.117], [-4.438, -10.572, 19.744], [-4.383, -8.659, 21.393], [-4.435, -8.658, 18.044], [-6.032, -7.654, 19.759], [-6.02, -5.771, 21.434], [-6.042, -5.756, 18.049], [-7.661, -4.81, 19.764], [-7.679, -2.903, 21.425], [-7.66, -2.879, 18.125], [-4.368, -4.858, 19.759], [-4.342, -2.97, 21.447], [-4.319, -2.887, 18.109], [-5.203, 0.017, 15.626], [-0.206, -0.01, 15.598], [-5.106, -4.773, 15.718], [-0.358, -4.573, 15.8], [-5.146, -9.636, 15.642], [-0.217, -9.499, 15.642], [-2.95, -2.427, 15.77], [-8.113, -2.348, 15.592], [-3.096, -7.095, 15.725], [1.774, -7.343, 15.705], [-3.132, -11.923, 15.563], [1.963, -11.83, 15.697], [-7.434, -0.004, 14.143], [-2.503, 0.002, 14.089], [-7.477, -4.765, 14.244], [-2.517, -4.748, 14.197], [2.472, -9.535, 14.144], [-2.5, -9.526, 14.187], [-5.755, -2.387, 14.201], [-0.803, -2.383, 14.106], [-5.733, -7.133, 14.256], [-0.792, -7.128, 14.242], [4.146, -11.918, 14.106], [-0.816, -11.908, 14.174], [0.0, 0.0, 12.758], [-4.948, 0.0, 12.758], [0.0, -4.761, 12.758], [-4.948, -4.761, 12.758], [0.0, -9.523, 12.758], [-4.948, -9.523, 12.758], [-8.247, -2.381, 12.758], [-3.299, -2.381, 12.758], [1.649, -7.142, 12.758], [-3.299, -7.142, 12.758], [1.649, -11.903, 12.758], [-3.299, -11.903, 12.758], [-2.474, 0.0, 11.297], [-7.422, 0.0, 11.297], [-2.474, -4.761, 11.297], [-7.422, -4.761, 11.297], [-2.474, -9.523, 11.297], [2.474, -9.523, 11.297], [-0.825, -2.381, 11.297], [-5.773, -2.381, 11.297], [-0.825, -7.142, 11.297], [-5.773, -7.142, 11.297], [-0.825, -11.903, 11.297], [4.124, -11.903, 11.297], [-4.948, 0.0, 9.847], [0.0, 0.0, 9.847], [-4.948, -4.761, 9.847], [0.0, -4.761, 9.847], [-4.948, -9.523, 9.847], [0.0, -9.523, 9.847], [-3.299, -2.381, 9.847], [-8.247, -2.381, 9.847], [-3.299, -7.142, 9.847], [1.649, -7.142, 9.847], [-3.299, -11.903, 9.847], [1.649, -11.903, 9.847], [-7.422, 0.0, 8.408], [-2.474, 0.0, 8.408], [-7.422, -4.761, 8.408], [-2.474, -4.761, 8.408], [2.474, -9.523, 8.408], [-2.474, -9.523, 8.408], [-5.773, -2.381, 8.408], [-0.825, -2.381, 8.408], [-5.773, -7.142, 8.408], [-0.825, -7.142, 8.408], [4.124, -11.903, 8.408], [-0.825, -11.903, 8.408], [0.0, 0.0, 7.058], [-4.948, 0.0, 7.058], [0.0, -4.761, 7.058], [-4.948, -4.761, 7.058], [0.0, -9.523, 7.058], [-4.948, -9.523, 7.058], [-8.247, -2.381, 7.058], [-3.299, -2.381, 7.058], [1.649, -7.142, 7.058], [-3.299, -7.142, 7.058], [1.649, -11.903, 7.058], [-3.299, -11.903, 7.058]]}}], "notes_on_the_results": {"notes": ["in the first cell, the atoms of the sheet's lowest plane lie from 0.94 to 2.50 Å over the contact's top plane, and the barriers are means over places that differ by up to 0.57 eV", "in the second cell, the atoms of the sheet's lowest plane lie from 0.95 to 2.50 Å over the contact's top plane, and the barriers are means over places that differ by up to 0.56 eV", "a bond in the sheet has changed by over 10%, so the barriers only say where the free sheet's edges would lie"]}, "run_times": ["starting structure from the learned potential PET-MAD, 2 runs (117 to 129 atoms): 65 to 78 s each on 16 vCPUs (AMD EPYC, Intel Xeon).", "r²SCAN+rVV10 relaxation in our DFT code, 4 runs (117 to 129 atoms): 819 to 2,699 s each on 60 vCPUs (AMD EPYC).", "r²SCAN+rVV10 single point in our DFT code, 2 runs (117 to 129 atoms): 257 to 440 s each on 60 vCPUs (AMD EPYC).", "r²SCAN+rVV10 single points on the whole and its two parts in our DFT code, 2 runs (117 to 129 atoms): 197 to 327 s each on 60 vCPUs (AMD EPYC)."]}